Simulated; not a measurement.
{"formula": "TiV3O9", "space_group": "Cc", "property": "dielectric response", "method": {"name": "r²SCAN+U (U = 1.4 eV on Ti and 1 eV on V) finite displacements for the vibrations and the Born charges, by forces and Berry phases, and HSE06 perturbation theory for the electronic permittivity, at 0 K, in its magnetic order", "program": "dft", "known_error": "In our tests of this method on magnetic insulators in which HSE06 gave a value, most of them with a U, the electronic permittivity was typically 5% from the measured one (12 crystals, whose mean errors reached 10%), and the static one typically 7% (15, many measured at room temperature, whose mean errors reached 21%)."}, "notes": ["Perturbation theory here doesn't take r²SCAN with spin, so the electronic permittivity is HSE06's, on the same structure.", "The indices and the reflectance, at normal incidence, hold well below the gap and above the vibrations, and the polarisability is by Clausius and Mossotti's relation. A single permittivity is a mean over directions, and the single index and the reflectance follow from the mean electronic permittivity. The principal indices are listed lowest first, and the birefringence is their spread.", "Tensors have x along a and y in the plane of a and b, and a Born tensor is that of the atom at its site's listed position, with a row for each direction of the field. An element's sites are numbered in the structure's order.", "The listed frequencies are harmonic, at Γ and transverse, with each degenerate set given once. Stability away from Γ wasn't calculated.", "The static permittivity is for a cell that keeps its shape, so it leaves out any part from a piezoelectric strain.", "The remaining notes are on the crystal's structure and ground state.", "r²SCAN+U can choose the wrong magnetic order, or give one to a crystal that really has none.", "A U can give moments to a compound with one d electron that really has none, as it does the metal SrVO₃, and VO₂, whose ions really pair."], "caution": "Some of these results are doubtful; see the notes after them.", "structure": {"cell": {"a": 14.106, "b": 6.979, "c": 10.124, "beta": 126.38}, "sites": [["Ti", "4a", 0, 0.2448, 0], ["V", "4a", 0.122, 0.4045, 0.813], ["V", "4a", 0.2529, 0.0284, 0.7527], ["V", "4a", 0.3684, 0.3984, 0.6767], ["O", "4a", 0.016, 0.355, 0.8392], ["O", "4a", 0.0832, 0.4531, 0.1502], ["O", "4a", 0.1428, 0.1008, 0.0914], ["O", "4a", 0.1919, 0.1824, 0.8141], ["O", "4a", 0.2449, 0.4921, 0.5018], ["O", "4a", 0.3278, 0.1636, 0.6968], ["O", "4a", 0.3495, 0.1224, 0.4046], ["O", "4a", 0.4087, 0.4691, 0.3404], ["O", "4a", 0.4776, 0.381, 0.6549]], "relaxed_in": "r²SCAN+U (U = 1.4 eV on Ti and 1 eV on V)", "starting_structure": "a calculated one from the Alexandria database"}, "values": {"static_permittivity": 27.7, "electronic_permittivity": 4.65, "ionic_permittivity": 23.0, "refractive_index": 2.16, "principal_refractive_indices": [2.113, 2.168, 2.185], "birefringence": 0.072, "reflectance_below_the_gap": 0.134, "electronic_polarisability_Å3_per_formula_unit": 26.3, "static_permittivity_tensor": [[26.3, 0, 0], [0, 25.7, 0], [0, 0, 31.1]], "electronic_permittivity_tensor": [[4.49, 0, 0.09], [0, 4.7, 0], [0.09, 0, 4.75]], "born_charges_e": [{"site": "Ti", "mean": 8.3, "tensor": [[8.41, 0.84, -2.08], [-2.26, 8.45, -1.77], [3.23, 2.25, 8.05]]}, {"site": "V1", "mean": 3.78, "tensor": [[4.82, 0.09, -0.06], [0.86, 3.23, -2.23], [-1.7, -1.55, 3.3]]}, {"site": "V2", "mean": 5.49, "tensor": [[4.87, -0.32, 1.31], [1.06, 6.6, 0.46], [-0.59, -0.43, 4.99]]}, {"site": "V3", "mean": 4.51, "tensor": [[4.83, 1.06, -0.05], [-0.63, 4.52, 1.31], [-1.62, -0.32, 4.18]]}, {"site": "O1", "mean": -2.81, "tensor": [[-5.26, -1.57, 2.08], [-1.69, -1.69, 1.12], [0.76, 0.25, -1.48]]}, {"site": "O2", "mean": -2.97, "tensor": [[-0.93, -0.2, -0.02], [0.22, -3.24, -2.28], [0.26, -3.65, -4.75]]}, {"site": "O3", "mean": -3.0, "tensor": [[-2.34, 1.27, -1.39], [3.05, -3.65, 3.41], [-2.02, 1.61, -3.0]]}, {"site": "O4", "mean": -1.79, "tensor": [[-2.15, 1.59, 0.35], [1.63, -2.37, -0.51], [1.04, -1.09, -0.84]]}, {"site": "O5", "mean": -0.85, "tensor": [[-1.01, 0.17, -0.79], [-0.22, -0.56, -0.58], [-0.15, 0.36, -1.0]]}, {"site": "O6", "mean": -2.46, "tensor": [[-2.72, -2.51, 0.65], [-2.62, -3.7, 0.54], [2.03, 2.38, -0.97]]}, {"site": "O7", "mean": -3.0, "tensor": [[-2.65, -1.82, -1.79], [-2.16, -3.47, -2.86], [-1.93, -1.81, -2.88]]}, {"site": "O8", "mean": -2.68, "tensor": [[-0.87, 0.21, 0.08], [-0.09, -2.49, 1.76], [0.54, 3.39, -4.68]]}, {"site": "O9", "mean": -2.52, "tensor": [[-5.0, 1.04, 1.72], [1.97, -1.64, -1.11], [0.16, 0.09, -0.92]]}], "infrared_active_frequencies_cm-1": [53, 71, 85, 86, 95, 101, 112, 118, 135, 145, 146, 152, 160, 165, 167, 175, 178, 193, 203, 206, 215, 222, 227, 235, 238, 243, 258, 265, 266, 271, 280, 289, 296, 303, 307, 312, 314, 324, 326, 330, 337, 352, 353, 362, 365, 375, 378, 380, 384, 386, 435, 455, 456, 466, 473, 535, 550, 709, 712, 721, 723, 737, 749, 775, 778, 781, 793, 799, 810, 811, 891, 901, 929, 980, 1009], "permittivity_that_each_adds": [0.53, 0.04, 0.66, 0.14, 0.01, 0.48, 1.29, 0.0, 1.34, 0.48, 0.53, 0.12, 0.49, 0.53, 0.0, 0.37, 0.09, 0.56, 0.08, 2.26, 0.28, 0.01, 1.86, 0.43, 0.04, 1.55, 0.06, 0.58, 0.39, 1.44, 0.02, 0.04, 0.08, 0.08, 0.61, 0.07, 0.43, 0.21, 0.0, 0.03, 0.14, 0.04, 0.08, 0.0, 0.49, 0.36, 0.18, 0.56, 0.0, 0.0, 0.02, 0.01, 0.23, 0.08, 0.02, 0.06, 0.03, 0.0, 0.2, 0.48, 0.51, 0.12, 0.02, 0.48, 0.07, 0.05, 0.22, 0.16, 0.08, 0.11, 0.0, 0.02, 0.0, 0.0, 0.0], "other_optical_frequencies_cm-1": [], "highest_polar_longitudinal_frequency_cm-1": 1018}, "ground_state": {"method": "r²SCAN+U", "program": "dft", "energy_above_hull_meV_per_atom": 46, "magnetic_order": "ferromagnetic", "kind_of_order_is_decided_in_this_method": false}, "notes_on_the_results": {"notes": ["Of the 23.0 that the ions add to the mean permittivity, 2.26 comes from the vibration at 206 cm⁻¹ (kinetic energy 45% O, 42% Ti and 14% V) and 1.86 from that at 227 cm⁻¹ (63% O, 24% Ti and 13% V). The lowest vibration that adds 0.1 or more is at 53 cm⁻¹ (81% O and 11% V), and adds 0.53. The polar vibrations' mean frequency, weighted by what each adds and taken over inverse squares, is 165 cm⁻¹.", "The lowest optical vibration's kinetic energy is 81% O and 11% V, and the highest one's 78% O and 22% V.", "Where the gap without exact exchange is narrow or closed, as it is here, HSE06's electronic permittivity can be far off.", "For comparison, the crystal was relaxed again and calculated wholly in PBEsol, with a U of 2.4 eV on V. Its volume there is 0.9% larger. That gives a mean electronic permittivity of 7.22 and a static one of 34.2, with the lowest vibration at 55 cm⁻¹. That relaxation, and any run in PBEsol with phonons or Berry phases, count in this record's times, but not in its values.", "The remaining notes are on the crystal's structure and ground state.", "The magnetic order is undecided, since the lowest states are too close to rank with confidence."]}, "run_times": {"this_property": ["r²SCAN+U finite-difference Γ-point phonons with their ground state (26 atoms, 108 k-points, spin-polarised): 2.1 h on 16 vCPUs (AMD EPYC).", "r²SCAN+U single point with Berry-phase polarisation, 79 runs (26 atoms, 6×6×6 k-mesh, spin-polarised): 6.4 to 13 min each on 16 vCPUs (AMD EPYC), summing to 11 h.", "HSE06 single point (26 atoms, 24 k-points, spin-polarised): 12 min on 16 vCPUs (AMD EPYC).", "HSE06 DFPT permittivity and Born charges with their ground state (26 atoms, 24 k-points, spin-polarised): 2.1 h on 32 vCPUs (AMD EPYC).", "PBEsol+U single point, 2 runs (26 atoms, 30 k-points, spin-polarised): 36 to 41 s each on 4 vCPUs (AMD EPYC).", "PBEsol+U single point, 2 runs (26 atoms, spin-polarised): 38 s (108 k-points) and 40 s (128 k-points) on 16 vCPUs (AMD EPYC).", "PBEsol+U search for the lowest filling of the orbitals (26 atoms, 12 k-points, spin-polarised, light settings): 4.6 min on 4 vCPUs (AMD EPYC).", "PBEsol+U relaxation (26 atoms, 48 k-points, spin-polarised, 8 steps): 53 s on 16 vCPUs (AMD EPYC).", "PBEsol+U single point with band energies, 2 runs (26 atoms, 108 k-points, spin-polarised): 45 s (bands at 17 k-points) and 76 s (bands at 108 k-points) on 16 vCPUs (AMD EPYC).", "PBEsol+U DFPT Γ-point phonons, permittivity and Born charges with their ground state (26 atoms, 108 k-points, 432-point k-mesh for the field's response in a reduced basis, spin-polarised): 59 min on 32 vCPUs (AMD EPYC).", "Together these used 317 vCPU-hours."]}}